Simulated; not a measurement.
{"property": "how strain changes a hop's barrier", "host": "polar orthorhombic HfO2", "formula": "HfO2", "defect": "an interstitial Ti", "symbol": "Ti_i", "method": "Plane-wave PAW DFT, in a supercell of 144 sites with one k-point away from Γ, Gaussian smearing of 0.01 eV and no symmetry, at 0 K and without vibrations, dispersion or spin–orbit coupling. The starts are the lowest form and the highest saddle of the lowest path for long-range travel that a search with elastic bands had found in r²SCAN, without strain and with an older build. r²SCAN relaxed the atoms to 0.005 eV/Å without strain, and to 0.01 at each strain of the series. The saddle, to twice those forces, came from a minimum-mode search that tested its curvature and order once but not its ends, and was mostly followed by relaxations across that mode and our own Newton steps along it. HSE06 and PBEsol each moved the atoms again, without strain. Each method has its own lattice and elastic constants, and its cutoff's middle is 570 eV in r²SCAN, 510 eV in HSE06 and 510 eV in PBEsol. Each relaxed cell was searched for lower electronic states, with an open shell's net spin held. A strained one starts from the unstrained structure and magnetic order, so another form may come lower under strain. Dipoles come from the stress less the perfect supercell's, averaged over the defect's own symmetry. Charged formation energies have Kumagai and Oba's correction, with r²SCAN's static permittivity and its slope in the strain. Their dipoles take the band edge's own slope, in place of the program's estimated offset. A barrier is a plain difference of energies.", "known_error": "This kind missed its check against measurements. The main methods missed five measured migration volumes, all small, by 93% of their mean size on average. Only one was in a host with a gap, germanium, where r²SCAN has the right sign but over twice the size. No saddle's anisotropy was checked. A migration volume can depend on the supercell's size, mostly in oxides and Ge. In r²SCAN a larger supercell changed 13 of 77 migration volumes by over 10% and 0.5 Å³, with a median of 19% among those. Ten of them were among the 32 in oxides, and two among the five in Ge.", "definitions": "Strain and stress are positive in tension. The conventional cell's a lies along x and its b in the plane of x and y, and tensors are listed as xx, yy, zz, yz, xz and xy. The elastic dipole is minus the formation energy's slope in the strain, with the atoms' chemical potentials fixed. The relaxation volume is that energy's slope in the pressure, where 1 Å³ is 6.24 meV/GPa. It's the crystal's change of volume at a fixed number of sites. An atom's listed neighbours are only its nearest, and may leave out bonds that are over about a tenth longer. A charged defect's values depend on where its electrons go, and have the Fermi level tied to the valence band's top unless they name the conduction band. Where a strain splits either edge, dipoles and slopes take its mean. The barrier is the saddle's energy over the lowest form's, which needn't lie beside it, and leaves out the defect's formation. The migration dipole is the saddle's less the mean over the lowest form's orientations, and a positive migration volume means that pressure raises the barrier. Under biaxial strain the crystal is a film on the named plane with a free face, and under uniaxial stress a bar along the named direction with free sides, both by linear elasticity.", "notes": ["In the search its energy depended noticeably on the supercell's size.", "By the search, a change of spin on the way could lower the barrier.", "This charge needn't be the stable one at a given Fermi level.", "Without strain, one such path runs only along one line, or any equivalent one, and the search found none as low that spreads further.", "All the methods share a supercell and k-point that needn't have the host's symmetry. Where an unpaired electron has nearly equal orbitals to choose from, that can pick one or turn the dipole."], "host_crystal": {"space_group": "Pca2_1", "a_b_c_Å": {"r²SCAN": [5.246, 5.03, 5.059], "HSE06": [5.245, 5.034, 5.061], "PBEsol": [5.228, 5.018, 5.042]}, "volume_per_atom_Å3": {"r²SCAN": 11.12, "HSE06": 11.14, "PBEsol": 11.02}, "bulk_modulus_GPa": {"r²SCAN": 223, "HSE06": 222, "PBEsol": 222}, "elastic_constants_in_r²SCAN_GPa": {"C11": 391, "C12": 149, "C13": 112, "C22": 419, "C23": 134, "C33": 411, "C44": 98, "C55": 94, "C66": 138}, "band_gap_eV": {"r²SCAN": 4.94, "HSE06": 6.09, "PBEsol": 4.34}, "gap_under_pressure_meV_per_GPa": {"r²SCAN": 11.1, "HSE06": 8.8, "PBEsol": 11.4}}, "lowest_form": {"charge": 2, "net_spin_μB": 2, "structure_in_r²SCAN": {"point_group_within_0.04_Å": "1", "in_words": "One Ti lies between the sites, with 6 O at 1.92 to 2.19 Å and 4 Hf at 2.61 to 2.79 Å. The host's other largest moves are O by 0.37 Å. The largest moments, in μB, are 1.16 on Ti, 0.17 on Hf and 0.14 on Hf.", "nearest_atoms_Å": ["Ti 0.00 0.00 0.00", "O 1.28 0.92 -1.09", "O -1.15 -1.33 0.97", "O -0.19 1.38 1.47", "O -0.66 -1.21 -1.49", "O -1.36 1.39 -0.91", "O 1.44 -1.38 0.93", "Hf -2.59 -0.26 -0.22", "Hf 0.71 -0.18 2.56", "Hf 0.34 2.69 -0.30", "Hf 0.29 -2.77 -0.20"]}, "Bader_charges_and_volumes_in_r²SCAN": "Ti +1.61 e and 7.8 Å³; the perfect host's Hf +2.74 e and 9.8 Å³; the perfect host's O -1.37 e and 11.8 Å³", "elastic_dipole_eV": {"r²SCAN": [32.0, 19.8, 21.4, 0.6, 2.9, 1.5], "HSE06": [33.1, 19.4, 21.7, 0.6, 3.2, 1.4], "PBEsol": [27.9, 17.8, 19.7, 0.4, 2.2, 1.7]}, "relaxation_volume_Å3": {"r²SCAN": 17.8, "HSE06": 18.3, "PBEsol": 15.8}, "relaxation_volume_with_the_Fermi_level_at_the_conduction_band_Å3": {"r²SCAN": 21.3, "HSE06": 21.1, "PBEsol": 19.4}}, "saddle": {"charge": 2, "net_spin_μB": 2, "structure_in_r²SCAN": {"point_group_within_0.04_Å": "1", "in_words": "One Ti lies between the sites, with 3 O at 1.90 to 1.91 Å, 1 O at 2.12 Å and 2 Hf at 2.44 to 2.57 Å. The host's other largest moves are O by 0.56 Å, Hf by 0.52 Å, Hf by 0.49 Å and O by 0.46 Å. The largest moments, in μB, are 1.12 on Ti, 0.27 on Hf and 0.19 on Hf.", "nearest_atoms_Å": ["Ti 0.00 0.00 0.00", "O -0.93 1.40 0.87", "O 1.73 0.43 0.68", "O 0.37 -1.85 -0.25", "O 0.54 1.10 -1.73", "Hf 1.69 -0.72 -1.61", "Hf -1.99 -0.47 1.56"]}, "Bader_charges_and_volumes_in_r²SCAN": "Ti +1.59 e and 8.7 Å³", "elastic_dipole_eV": {"r²SCAN": [31.6, 18.5, 15.4, 9.1, -11.9, -3.2], "HSE06": [32.7, 18.5, 15.8, 9.1, -12.9, -3.2], "PBEsol": [29.6, 16.4, 13.9, 9.5, -10.2, -3.2]}, "relaxation_volume_Å3": {"r²SCAN": 15.9, "HSE06": 16.5, "PBEsol": 14.4}, "relaxation_volume_with_the_Fermi_level_at_the_conduction_band_Å3": {"r²SCAN": 19.5, "HSE06": 19.3, "PBEsol": 18.0}}, "hop": {"largest_moves_between_its_ends": "Ti by (-1.6, 0.0, -2.5) Å", "barrier_eV": {"r²SCAN": 2.82, "HSE06": 2.99, "PBEsol": 2.75}, "migration_dipole_eV": {"r²SCAN": [-0.4, -1.2, -5.9, 9.1, -11.9, -3.2], "HSE06": [-0.4, -0.9, -5.9, 9.1, -12.9, -3.2], "PBEsol": [1.8, -1.3, -5.9, 9.5, -10.2, -3.2]}, "migration_volume_Å3": {"r²SCAN": -1.8, "HSE06": -1.8, "PBEsol": -1.4}, "slopes_of_the_barrier": {"meV_per_%_of_biaxial_strain": {"(0 0 1)": {"r²SCAN": -20, "HSE06": -22, "PBEsol": -42}}, "meV_per_%_of_strain_under_uniaxial_stress": {"[1 0 0]": {"r²SCAN": -10, "HSE06": -8, "PBEsol": -34}}}, "classical_rates_with_an_assumed_prefactor_of_1e13_per_s": {"at_400_°C": {"log10_of_hops_per_s": {"r²SCAN": -8.1, "HSE06": -9.4, "PBEsol": -7.6}, "factor_at_1_GPa_of_pressure": {"r²SCAN": 1.2, "HSE06": 1.2, "PBEsol": 1.2}, "range_of_the_methods_in_decades": 1.9}}}, "agreement_of_the_methods": "Each of the defect's volumes and slopes has 3 methods. Of the 7 that aren't close to zero, they agree on every sign, and their range is a median 14% of the largest size.", "series_in_r²SCAN": {"hydrostatic_pressure": {"volume_change_%": [-1.5, 0.0, 1.5], "pressure_GPa": [3.49, 0.0, -3.19], "lowest_form": {"mean_distance_from_Ti_to_its_5_nearest_O_Å": [2.024, 2.028, 2.034]}, "saddle": {"mean_distance_from_Ti_to_its_4_nearest_O_Å": [1.957, 1.959, 1.962]}, "barrier_eV": [2.79, 2.825, 2.868]}, "biaxial_strain_on_(0 0 1)": {"strain_%": [-2.0, -1.0, 0.0, 1.0, 2.0], "stress_GPa": [-10.48, -5.03, 0.0, 4.53, 8.4], "volume_change_per_unit_strain": 1.4, "lowest_form": {"mean_distance_from_Ti_to_its_5_nearest_O_Å": [2.027, 2.027, 2.028, 2.033, 2.041]}, "saddle": {"mean_distance_from_Ti_to_its_4_nearest_O_Å": [1.935, 1.949, 1.959, 1.967, 1.975]}, "barrier_eV": [2.858, 2.85, 2.825, 2.816, 2.826]}, "uniaxial_stress_along_[1 0 0]": {"strain_%": [-1.0, 0.0, 1.0], "stress_GPa": [-3.38, 0.0, 3.15], "volume_change_per_unit_strain": 0.52, "lowest_form": {"mean_distance_from_Ti_to_its_5_nearest_O_Å": [2.031, 2.028, 2.027]}, "saddle": {"mean_distance_from_Ti_to_its_4_nearest_O_Å": [1.955, 1.959, 1.963]}, "barrier_eV": [2.844, 2.825, 2.823]}}, "run_times": ["r²SCAN relaxation and search for lower states of the perfect supercell, in the DFT code (144 atoms): 171 s on 16 vCPUs (AMD EPYC).", "r²SCAN relaxation and search for lower states, in the DFT code (145 atoms): 354 s on 16 vCPUs (AMD EPYC).", "r²SCAN relaxations and searches for lower states under strain of the perfect supercell, in the DFT code, 3 runs (144 atoms): 252 to 462 s each on 16 vCPUs (AMD EPYC).", "r²SCAN relaxations and searches for lower states under strain, in the DFT code (145 atoms): 4,904 s on 16 vCPUs (Intel Xeon).", "r²SCAN saddle search and search for lower states, in the DFT code (145 atoms): 1,275 s on 16 vCPUs (AMD EPYC).", "r²SCAN saddle searches and searches for lower states under strain, in the DFT code (145 atoms): 3,819 s on 16 vCPUs (AMD EPYC).", "HSE06 relaxation and search for lower states of the perfect supercell, in the DFT code (144 atoms): 43 s on one H200.", "HSE06 relaxation and search for lower states, in the DFT code (145 atoms): 63 s on one H200.", "HSE06 saddle search and search for lower states, in the DFT code (145 atoms): 51 s on one H200.", "PBEsol relaxation and search for lower states of the perfect supercell, in the DFT code (144 atoms): 105 s on 8 vCPUs (AMD EPYC).", "PBEsol relaxation and search for lower states, in the DFT code (145 atoms): 293 s on 8 vCPUs (AMD EPYC).", "PBEsol saddle search and search for lower states, in the DFT code (145 atoms): 1,506 s on 8 vCPUs (AMD EPYC)."]}